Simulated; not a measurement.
{"formula": "Li4FeCr3O8", "space_group": "C2/m", "property": "electric field gradients and quadrupole couplings", "method": {"name": "r²SCAN+U (U = 2.5 eV on Fe and 1 eV on Cr)", "program": "dft", "known_error": "In our tests on 74 crystals, none a known magnet or with a U, 83 quadrupole couplings lay typically 10% from the measured ones, but small ones can be far off, and in four salts with nearly degenerate d orbitals Fe's Mössbauer splittings were mostly 1.6 to 3 times too large."}, "notes": ["The gradients are for atoms at rest. Vzz is the tensor's principal value of largest size. A coupling is the size of eQVzz/h, for the isotope's tabulated quadrupole moment Q (Stone, IAEA, INDC(NDS)-0833, 2021). A site's number counts its element's sites in the structure's order.", "The remaining notes are on the crystal's structure and ground state.", "In our tests on oxides, the gap in r²SCAN with a U missed measured ones by 0.5 eV on average, and was about as often too wide as too narrow.", "r²SCAN+U can choose the wrong magnetic order, or give one to a crystal that really has none."], "caution": "Some of these results are doubtful; see the notes after them.", "values": {"sites": {"Li1": {"Vzz_1e21_V_per_m2": 0.044, "asymmetry": 0.12, "Vzz_axis": "at 64° to its shortest bond (to O)", "isotope": "7Li", "quadrupole_coupling_size_MHz": 0.043, "highest_NQR_line_MHz": 0.022}, "Li2": {"Vzz_1e21_V_per_m2": 0.03, "asymmetry": 0.28, "Vzz_axis": "at 46° to its shortest bond (to O)", "isotope": "7Li", "quadrupole_coupling_size_MHz": 0.029, "highest_NQR_line_MHz": 0.015}, "Fe": {"Vzz_1e21_V_per_m2": 1.19, "asymmetry": 0.42}, "Cr1": {"Vzz_1e21_V_per_m2": 0.35, "asymmetry": 0.93, "isotope": "53Cr", "quadrupole_coupling_size_MHz": 1.29, "highest_NQR_line_MHz": 0.73}, "Cr2": {"Vzz_1e21_V_per_m2": 0.38, "asymmetry": 0.08, "isotope": "53Cr", "quadrupole_coupling_size_MHz": 1.37, "highest_NQR_line_MHz": 0.683}, "O1": {"Vzz_1e21_V_per_m2": -1.6, "asymmetry": 0.63, "isotope": "17O", "quadrupole_coupling_size_MHz": 0.992, "highest_NQR_line_MHz": 0.279}, "O2": {"Vzz_1e21_V_per_m2": -1.33, "asymmetry": 0.12, "isotope": "17O", "quadrupole_coupling_size_MHz": 0.823, "highest_NQR_line_MHz": 0.246}, "O3": {"Vzz_1e21_V_per_m2": -1.47, "asymmetry": 0.42, "isotope": "17O", "quadrupole_coupling_size_MHz": 0.911, "highest_NQR_line_MHz": 0.265}}}, "structure": {"cell": {"a": 10.169, "b": 5.833, "c": 5.048, "beta": 109.33}, "sites": [["Li", "4e", 0.25, 0.25, 0], ["Li", "4i", 0.2503, 0, 0.5032], ["Fe", "2a", 0, 0, 0], ["Cr", "2b", 0, 0.5, 0], ["Cr", "4h", 0, 0.252, 0.5], ["O", "4i", 0.1134, 0, 0.7359], ["O", "4i", 0.3865, 0, 0.2558], ["O", "8j", 0.114, 0.2537, 0.2447]], "relaxed_in": "r²SCAN+U (U = 2.5 eV on Fe and 1 eV on Cr)", "starting_structure": "a calculated one from the Materials Project"}, "ground_state": {"method": "r²SCAN+U", "program": "dft", "energy_above_hull_meV_per_atom": 7, "magnetic_order": "antiferromagnetic"}, "notes_on_the_results": {"notes": ["The gradients are those of the magnetic state, whose order, uneven filling of the orbitals or slight distortion can give a site a gradient or an asymmetry that the structure's symmetry forbids. Where it makes a site's atoms differ, the largest is given. Vzz runs from +0.32 to +0.38 at Cr2. An NQR line leaves out the hyperfine field of that order, which would split it.", "Where the asymmetry is near 1, Vzz's sign and axis say little.", "The remaining notes are on the crystal's structure and ground state.", "A non-collinear magnetic order, of which none was calculated, is likely to be lower.", "In its magnetic order, a distortion shifts atoms by up to 0.02 Å, which is averaged out in the structure that is given."]}, "run_times": {"this_property": ["r²SCAN+U single point with electric field gradients (32 atoms, 192 k-points, spin-polarised): 3.3 min on 16 vCPUs (Intel Xeon)."]}}